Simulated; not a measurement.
{"formula": "Sr2Bi2O5", "space_group": "Pnma", "property": "relaxed structure and ground state", "method": {"name": "r²SCAN", "program": "ABINIT 10.8.3", "in_general": "The crystal is relaxed with density functional theory in ABINIT, a plane-wave PAW code, using r²SCAN, a meta-GGA functional, with spin. DFT starts from a learned potential's guess (PET-MAD or PET-OMat) where that lies near the starting structure, and from the starting structure too where the guess goes far. A few collinear magnetic orders are tried wherever a moment survives, and the relaxation keeps the starting symmetry unless such an order lowers it. All this is at 0 K, for perfectly ordered crystals, without zero-point energy, spin–orbit coupling, a Hubbard U or long-range dispersion forces. ABINIT's PAW files are the JTH set, which was made with PBE.", "caveats": ["Spin–orbit coupling, which is left out, may narrow this gap. In our tests on 266 insulators with bismuth, pooled over methods from PBE and r²SCAN to hybrids and G₀W₀, it took 0.45 eV off the gap in the median, and up to 1.7.", "With this program's PAW files, the formation energies of some oxides, nitrides and fluorides lay 0.04 to 0.07 eV per atom from another program's in tests.", "It has also been described in Cmcm. This is the ordered structure in its subgroup Pnma."]}, "values": {"volume_Å3_per_atom": 18.94, "density_g_per_cm3": 6.56, "formation_energy_eV_per_atom": -2.124, "band_gap_eV": 2.66, "least_direct_gap_eV": 2.71, "magnetic_order": "none"}, "structure": {"cell": {"a": 14.399, "b": 6.181, "c": 7.663}, "sites": [["Sr", "4c", 0.0529, 0.25, 0.1233], ["Sr", "4c", 0.0661, 0.25, 0.6268], ["Bi", "4c", 0.3089, 0.25, 0.3685], ["Bi", "4c", 0.3164, 0.25, 0.8838], ["O", "4c", 0.2582, 0.25, 0.6281], ["O", "8d", 0.0861, 0.5101, 0.3672], ["O", "8d", 0.0929, 0.5109, 0.882]], "relaxed_in": "r²SCAN", "starting_structure": "a calculated one from the Materials Project", "before_relaxation": {"space_group": "Pnma", "cell": {"a": 14.326, "b": 6.208, "c": 7.675}, "sites": [["Sr", "4c", 0.0527, 0.25, 0.123], ["Sr", "4c", 0.0654, 0.25, 0.6266], ["Bi", "4c", 0.3068, 0.25, 0.3675], ["Bi", "4c", 0.314, 0.25, 0.884], ["O", "4c", 0.2551, 0.25, 0.6278], ["O", "8d", 0.0874, 0.5091, 0.3671], ["O", "8d", 0.0938, 0.5101, 0.882]]}}, "notes_on_the_results": {"notes": ["Relaxed Sr₂Bi₂O₅: space group Pnma, 36 atoms in the primitive cell, 18.94 Å³ per atom, 6.56 g/cm³", "Neighbours: Sr1 has 6 O (2 at 2.51, 2 at 2.52 and 2 at 2.57 Å) [distorted SrO₆ trigonal prism]. Sr2 has 7 O at 2.56 to 2.77 Å. Bi1 and Bi2 have 3 O at 2.05 to 2.13 Å [BiO₃ trigonal pyramid]. O1 has 2 Bi at 2.12 and 2.13 Å (137° apart) and 1 Sr at 2.77 Å. O2 and O3 have 1 Bi at 2.05 Å and 3 Sr at 2.51 to 2.65 Å. The shortest Sr–Bi distance is 3.52 Å, Bi–Bi 3.58 Å and Sr–Sr 3.81 Å.", "Formation energy: −2.124 eV per atom, from fcc Sr (space group Fm-3m, ferromagnetic in r²SCAN, unlike the real metal; the moments lower it by about 8 meV per atom), rhombohedral Bi (space group R-3m) and O₂ molecules.", "Magnetism: no moments survive from a start with parallel spins.", "Band gap (r²SCAN): 2.66 eV, indirect, from Γ to a point near k = (0, 0.27, 0). At their nearest, the two edges' k-points lie 0.28 Å⁻¹ apart. The least direct gap is 2.71 eV, at a point near k = (0, 0.2, 0). Spin–orbit coupling, which is left out, may narrow this gap. In our tests on 266 insulators with bismuth, pooled over methods from PBE and r²SCAN to hybrids and G₀W₀, it took 0.45 eV off the gap in the median, and up to 1.7. Here k is in the reciprocal axes of the conventional cell."]}, "run_times": {"this_calculation": ["The learned potential PET-MAD, first guess at the structure, which DFT may not use (36 atoms): 17 s on 4 vCPUs (Intel Xeon).", "ABINIT, r²SCAN single point, 2 runs (36 atoms): 14 min (36 k-points) and 17 min (8 k-points, spin-polarised, light settings) on 16 vCPUs (Intel Xeon).", "The learned potential PET-OMat, finite-difference Hessian to precondition DFT's relaxation (36 atoms): 13 s on 4 vCPUs (AMD EPYC).", "ABINIT, r²SCAN relaxation (36 atoms, 8 k-points, 4 steps): 90 min on 16 vCPUs (Intel Xeon).", "ABINIT, r²SCAN single point with band energies (36 atoms, 18 k-points, bands at 62 k-points): 27 min on 16 vCPUs (Intel Xeon).", "Together these used 40 vCPU-hours."]}}